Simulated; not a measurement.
{"material": "amorphous Hf₅₃Ti₂₅Si₂₂ oxide", "family": "amorphous high-κ oxides", "design": {"base": "Hf", "second": "Si", "second_percent": 22, "third": "Ti", "third_percent": 25, "fourth": null, "fourth_percent": 0, "nitrogen": 0}, "nominal_atomic_percent": {"Hf": 17.67, "O": 66.67, "Si": 7.33, "Ti": 8.33}, "method": "One cell of this glass, which learned potentials quenched from the melt and DFT then relaxed. One cell's values scatter about the glass's. Springs kept the hot anions from pairing. So fast a quench leaves more disorder than a real glass has, and the composition may really crystallise or unmix. VASP then calculated the cells in r²SCAN+rVV10 at one k-point, without spin. A cell counts as relaxed if no force is over 0.15 eV/Å. A learned potential proposes how the ions follow a strain or a field, and directions in which it slides are pinned. That can leave one cell's modulus a fifth too high. The moduli are Voigt's averages, an upper bound. Neighbours are counted within 1.32 times the cation's usual distance to its three nearest anions, and their means are over the cations. The mean bond length averages each kind of bond's median. The formation energy is from the elements' crystals and molecules, whose runs had their own cutoff and k-meshes, with no correction. The electrons' responses are plain r²SCAN's. The spectrum is of independent electrons on a finer mesh, with the empty bands raised by HSE06's shift. Tauc's line is fitted where α is 30,000 to 200,000 per cm, and no gap is given where it ends well below the cells' lowest transitions. The index is at 633 nm, from ε∞ in a finite field, with that spectrum's dispersion.", "check_against_measurements": {"summary": "Against measurements on dense films and bulk glasses of oxides and oxynitrides, this method's mean error, and its root-mean-square error in a change, were: density 1% low and 5% (45 cases); Young's modulus 18% low and 21% (29 cases); index 1% high and 3% (34 cases); dielectric constant κ 3% low and 37% (76 cases); Tauc gap 13% low and 23% (31 cases, and 1 with no value). Over amorphous materials of all sorts, they were 1% high and 2% for 50 bond lengths, and 1% high and 13% for 53 coordination numbers. No formation energy or thermal conductivity was compared.", "properties": {"density": {"bar": "met", "least_change_taken_as_resolved": "12%"}, "Young's modulus": {"bar": "missed, with an error in a change of 21% (23% among films), against a bar of 11% and 64% for predicting no change", "least_change_taken_as_resolved": "26%"}, "refractive index": {"bar": "missed, with an error in a change of 4.1% among films, against a bar of 3.5% and 19% for predicting no change", "least_change_taken_as_resolved": "7%"}, "dielectric constant κ": {"bar": "missed, with an error in a change of 37% (45% among films), against a bar of 15% and 90% for predicting no change", "least_change_taken_as_resolved": "57%"}, "Tauc gap": {"bar": "missed, with an error in a change of 23%, against a bar of 9% and 39% for predicting no change", "least_change_taken_as_resolved": "26%"}, "mean bond length": {"bar": "missed, with an error in a change of 2.7% among films, against a bar of 2% and 22% for predicting no change", "least_change_taken_as_resolved": "4%"}, "mean coordination number": {"bar": "missed, with an error in a change of 13% (15% among films), against a bar of 10% and 69% for predicting no change", "least_change_taken_as_resolved": "17%"}}}, "atoms_in_the_cell": {"Hf": 18, "O": 68, "Si": 7, "Ti": 9}, "density_g_per_cm3": 6.552, "youngs_modulus_gpa": 125.913, "mean_coordination": 5.618, "mean_bond_length_angstrom": 1.99, "formation_energy_ev_per_atom": -3.416, "bulk_modulus_gpa": 94.718, "shear_modulus_gpa": 49.245, "failures": [], "structure_from_the_learned_potential": {"cubic_cell_side_angstrom": 10.839, "positions_angstrom": {"Hf": [[6.117, 3.985, 4.733], [9.663, 5.846, 10.055], [6.326, 5.946, 2.175], [7.596, 1.035, 6.305], [5.491, 10.423, 8.962], [2.949, 2.479, 9.349], [3.217, 9.601, 6.265], [2.162, 7.048, 8.348], [3.959, 1.938, 6.373], [9.777, 2.924, 8.447], [6.109, 9.272, 1.188], [8.661, 0.17, 0.294], [1.035, 0.468, 3.015], [3.514, 7.259, 3.531], [2.861, 8.481, 0.448], [0.744, 6.697, 5.175], [3.769, 0.656, 1.287], [8.553, 6.254, 6.844]], "O": [[4.822, 3.039, 3.511], [6.699, 10.544, 4.834], [4.694, 7.831, 1.668], [0.251, 5.765, 0.724], [2.678, 3.119, 4.972], [4.875, 3.758, 9.074], [4.425, 8.851, 4.52], [9.219, 10.432, 6.23], [8.025, 3.22, 4.75], [2.504, 4.179, 10.333], [4.109, 0.336, 5.043], [5.232, 10.592, 2.592], [8.428, 1.734, 1.581], [0.853, 8.451, 0.665], [2.018, 8.057, 6.56], [1.25, 5.595, 6.931], [5.946, 6.202, 9.016], [9.405, 4.219, 2.672], [2.744, 5.934, 4.884], [2.807, 1.599, 2.822], [0.53, 5.663, 3.392], [6.388, 8.479, 10.124], [10.132, 7.788, 6.171], [6.884, 4.061, 2.165], [0.22, 10.113, 8.199], [9.589, 7.536, 2.144], [2.556, 4.153, 2.39], [7.711, 8.012, 6.282], [8.368, 7.058, 8.808], [5.923, 2.133, 5.881], [9.676, 5.325, 5.288], [9.647, 4.972, 8.154], [2.329, 0.456, 6.835], [8.056, 9.801, 1.846], [4.447, 2.332, 0.258], [4.64, 4.136, 6.171], [2.204, 8.846, 9.367], [2.716, 3.175, 7.474], [10.639, 1.909, 6.849], [7.485, 5.576, 3.987], [0.466, 2.4, 3.492], [9.638, 1.367, 9.863], [6.905, 10.799, 7.756], [4.462, 9.263, 7.678], [6.947, 3.203, 10.559], [6.682, 0.058, 10.724], [2.507, 6.784, 1.792], [9.338, 3.958, 10.446], [6.856, 5.184, 6.651], [0.783, 10.611, 4.809], [3.694, 5.908, 7.553], [4.962, 5.793, 3.58], [7.007, 7.851, 2.603], [4.375, 1.205, 8.352], [2.491, 10.077, 1.985], [3.144, 6.692, 10.203], [8.135, 2.42, 7.598], [10.719, 0.332, 1.326], [4.972, 4.921, 0.663], [1.525, 7.957, 3.786], [0.916, 2.478, 9.183], [7.686, 6.3, 0.245], [2.287, 1.005, 10.713], [0.24, 7.138, 9.092], [0.494, 3.018, 0.97], [9.03, 8.994, 4.145], [4.344, 9.951, 0.05], [9.425, 9.322, 10.301]], "Si": [[8.955, 8.892, 5.754], [7.056, 7.07, 9.766], [8.495, 8.518, 2.742], [8.77, 4.548, 4.148], [5.262, 10.316, 4.236], [3.228, 3.086, 3.426], [5.425, 3.557, 10.623]], "Ti": [[0.468, 1.595, 10.792], [0.353, 0.275, 6.633], [0.482, 3.891, 2.551], [5.323, 5.062, 7.791], [2.736, 4.691, 6.295], [3.102, 5.302, 0.637], [0.189, 8.957, 9.612], [0.509, 7.046, 1.976], [8.224, 3.37, 1.116]]}}, "structure_relaxed_by_dft": {"cubic_cell_side_angstrom": 10.769, "positions_angstrom": {"Hf": [[6.143, 3.974, 4.642], [9.656, 5.844, 10.151], [6.153, 5.877, 2.07], [7.786, 1.198, 6.275], [5.615, 10.387, 8.855], [2.924, 2.317, 9.167], [3.186, 9.645, 6.282], [2.149, 7.034, 8.245], [4.064, 2.018, 6.27], [9.604, 2.929, 8.488], [6.109, 9.219, 1.208], [8.633, 0.172, 0.4], [1.067, 0.404, 3.001], [3.54, 7.243, 3.537], [2.896, 8.438, 0.41], [0.69, 6.68, 5.168], [3.795, 0.657, 1.262], [8.523, 6.209, 6.896]], "O": [[4.745, 2.974, 3.545], [6.743, 10.517, 4.835], [4.691, 7.787, 1.646], [0.607, 5.628, 0.709], [2.585, 3.134, 4.922], [4.83, 3.749, 8.958], [4.416, 8.84, 4.521], [9.2, 10.305, 5.997], [8.089, 3.199, 4.755], [2.49, 4.051, 10.086], [4.119, 0.383, 5.04], [5.236, 10.548, 2.599], [8.313, 1.734, 1.671], [0.88, 8.41, 0.656], [2.009, 8.061, 6.445], [1.225, 5.593, 6.902], [5.894, 6.189, 8.922], [9.332, 4.227, 2.629], [2.658, 5.956, 4.826], [2.765, 1.582, 2.774], [0.478, 5.648, 3.362], [6.391, 8.444, 10.071], [10.054, 7.717, 6.282], [6.725, 3.988, 2.317], [0.16, 10.064, 8.12], [9.521, 7.33, 1.795], [2.484, 4.135, 2.368], [7.622, 7.92, 6.253], [8.358, 7.016, 8.84], [6.019, 2.17, 5.817], [9.669, 5.311, 5.308], [9.624, 4.97, 8.244], [2.263, 0.552, 6.892], [8.083, 9.674, 1.912], [4.36, 2.307, 0.189], [4.606, 4.131, 6.053], [2.206, 8.838, 9.259], [2.72, 3.186, 7.377], [10.102, 1.8, 6.755], [7.483, 5.567, 3.96], [0.414, 2.349, 3.445], [9.525, 1.38, 9.869], [7.055, 0.023, 7.697], [4.491, 9.241, 7.632], [6.806, 3.297, 10.577], [6.674, 0.084, 10.702], [2.547, 6.816, 1.827], [9.279, 3.966, 10.52], [6.845, 5.133, 6.581], [0.908, 10.521, 4.833], [3.679, 5.907, 7.45], [4.934, 5.797, 3.621], [6.972, 7.715, 2.505], [4.46, 1.21, 8.198], [2.52, 9.987, 1.979], [2.998, 6.626, 10.12], [7.886, 2.576, 7.732], [10.657, 0.3, 1.329], [4.754, 4.919, 0.688], [1.352, 7.956, 3.665], [0.865, 2.323, 9.008], [7.54, 6.176, 0.277], [2.276, 0.896, 10.597], [0.251, 7.099, 9.088], [0.578, 2.941, 0.93], [9.107, 8.508, 4.069], [4.367, 9.898, 0.037], [9.362, 9.266, 10.254]], "Si": [[8.877, 8.752, 5.679], [7.003, 7.006, 9.726], [8.5, 8.263, 2.618], [8.765, 4.562, 4.144], [5.297, 10.284, 4.252], [3.164, 3.068, 3.396], [5.26, 3.624, 10.552]], "Ti": [[0.497, 1.525, 10.683], [0.305, 0.288, 6.603], [0.45, 3.835, 2.501], [5.305, 5.035, 7.69], [2.702, 4.671, 6.232], [2.623, 5.231, 0.549], [0.19, 8.91, 9.579], [0.614, 7.091, 2.085], [8.061, 3.361, 1.188]]}}, "run_times": ["melt and quench on the learned potential PET-MAD-S 1.6 (with VASP's single points, to correct its pressure), 6 runs (99 to 102 atoms): 3,866 to 8,103 s each on 4 vCPUs (AMD EPYC, Intel Xeon).", "r²SCAN+rVV10 relaxation in VASP, 6 runs (99 to 102 atoms): 659 to 2,078 s each on 16 vCPUs (AMD EPYC, Intel Xeon).", "r²SCAN response to a field in VASP, 4 runs (99 to 102 atoms): 971 to 6,030 s each on 16 vCPUs (AMD EPYC, Intel Xeon).", "r²SCAN+rVV10 force constants in VASP, 4 runs (99 to 102 atoms): 666 to 1,015 s each on 16 vCPUs (AMD EPYC, Intel Xeon).", "r²SCAN+rVV10 elastic constants in VASP, 6 runs (99 to 102 atoms): 1,135 to 6,159 s each on 16 vCPUs (AMD EPYC, Intel Xeon).", "HSE06 levels in VASP, 4 runs (99 to 102 atoms): 161 to 210 s each on 16 vCPUs (AMD EPYC, Intel Xeon).", "r²SCAN optical spectrum in VASP, 4 runs (99 to 102 atoms): 485 to 842 s each on 16 vCPUs (AMD EPYC, Intel Xeon)."]}